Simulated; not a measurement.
{"title": "Diffusion of Ca through Ta₂AlC, by Al vacancies", "series": ["Ca in conducting carbides, on a metal's site", "Guests in Ta₂AlC, on the Al site"], "method": "Plane-wave PAW DFT in our DFT code, in a neutral periodic cell of the ideal crystal, of fixed size, at 0 K, with no zero-point energy or spin–orbit coupling. The learned potential PET-OMat-S 1.0 proposed starting structures, and gives none of the values. r²SCAN relaxed them with quicker settings: a 2×2×2 k-mesh, a smearing of 0.2 eV, coarser grids, larger cores for a host's late metals, and plane waves that fade out around 390 eV. r²SCAN's energies are single points at those structures, on a 6×6×5 mesh (interpolated from a coarser one) with that cutoff at 390 eV and a search for lower electronic and magnetic states, and are extrapolated from a smearing of 0.1 eV to none. PBEsol, RPBE and optB86b-vdW gave single points on the coarse mesh, with spin only where r²SCAN has moments and with those structures stretched to each one's own lattice, and take r²SCAN's correction for the mesh. Tantalum has 13 valence electrons.", "search": "The potential found 8 forms and tried 55 paths between them. r²SCAN then made 9 relaxations, screened the saddles that could matter by single points, and made 3 climbing-image elastic bands, from bent starts. No saddle's vibrations were calculated. The search allows one vacancy, within 6.1 Å of the guest, and at most one host atom on a wrong site, so it leaves out clusters of vacancies. This is diffusion through the perfect lattice, while in a real film grain boundaries are often much faster.", "definitions": "The migration barrier is the highest saddle of the lowest path found on which the guest can travel without end, over the defect's lowest form. The pair has to travel as a whole, so the vacancy must also get round the guest, or leave it and come back. A binding energy is positive where the two attract. The activation energies are the highest saddle over the lone guest on its site, with and without the cost of making the vacancy, and hold at low temperature while few guests are paired. But where a vacancy costs less than the binding energy, most guests on these sites are paired in equilibrium, so the one with equilibrium vacancies counts from the pair, and equals the migration barrier. Clusters aren't allowed for. A guest that prefers another sort of site has to pay that difference too. A removed host atom joins its own pure element (body-centred cubic Ta; face-centred cubic Al; diamond), so energies for different sites aren't for one equilibrium. A relaxation volume is by how much the defect would swell the crystal at a fixed shape (which the bulk modulus also assumes), and directions are on the conventional cell's three axes.", "known_errors": "Against measurements, the main method's activation energies with equilibrium vacancies, taken at a pure element's chemical potential or midway between the two and not at these records' narrower limits, were 51% off on average (2.25 eV, and at worst 101% too high, for Mo in MoSi₂) for 10 cases in TiC, ZrC, NbC, NiAl, MoSi₂, TiSi₂, CoSi₂ and TiN, and 9 were too high. That misses our mark for the values. The other functionals erred alike. The cell's size and the search's limits explain a part. The rest, which wasn't tested, is probably that real samples are off stoichiometry, and diffuse by clusters of defects or along boundaries. So diffusion in a real film may be many decades faster. The barrier wasn't checked apart from the other terms. In tests, a final mesh 1.6 times as dense moved 9 barriers by 0.01 eV on average (0.4% of their size, and 0.03 eV at most), and 21 vacancies' formation energies by 0.03 eV on average (1.4% of their size, and 0.13 eV at most). Cells of twice the size moved 14 barriers by 0.09 eV on average (3.0% of their size, and 0.39 eV at most), and 12 vacancies' formation energies by 0.07 eV on average (2.3% of their size, and 0.29 eV at most). VASP in our DFT code's place moved 7 barriers by 0.01 eV on average (0.3% of their size, and 0.02 eV at most), and 4 vacancies' formation energies by 0.01 eV on average (0.3% of their size, and 0.02 eV at most). The search can miss a lower path or form. Of 53 routes that a test searched again, twice as hard and with other potentials, 4 ended with a saddle or a resting form over 0.1 eV lower, and 2 with one that much higher, by up to 23% of the barrier. Binding energies are less sure in proportion. The denser mesh moved 7 of them by 0.03 eV on average (9% of their size, and 0.06 eV at most), and the larger cells moved 10 by 0.04 eV (10%, and 0.14 eV at most).", "doubts": ["Some of these results are doubtful; see the notes after them."], "host": {"name": "Ta₂AlC", "structure": "layered MAX phase", "space_group": "P6_3/mmc (194)", "r²SCAN lattice constants, Å": [3.076, 3.076, 13.93], "r²SCAN bulk modulus, GPa": 205, "supercell": "128 sites, at least 12.3 Å from their images", "formation energy, eV per atom": {"r²SCAN": -0.62, "PBEsol": -0.58, "RPBE": -0.56, "optB86b-vdW": -0.57}}, "values": {"migration barrier, eV": {"r²SCAN": 1.01, "PBEsol": 0.73, "RPBE": 0.85, "optB86b-vdW": 0.85}, "vacancy's formation energy, eV": {"against pure Al": {"r²SCAN": 2.94, "PBEsol": 3.01, "RPBE": 2.71, "optB86b-vdW": 2.92}}, "activation energy with equilibrium vacancies, eV": {"against pure Al": {"r²SCAN": 3.79, "PBEsol": 3.82, "RPBE": 3.48, "optB86b-vdW": 3.73}}, "binding energy of the lowest pair, eV": {"r²SCAN": 0.16, "PBEsol": -0.08, "RPBE": 0.08, "optB86b-vdW": 0.04}, "activation energy at a fixed concentration of vacancies, eV": {"r²SCAN": 0.85, "PBEsol": 0.81, "RPBE": 0.77, "optB86b-vdW": 0.81}, "r²SCAN binding energy of a pair 5.33 Å apart, partly with the quicker settings, eV": -0.06, "the path's highest hop that moves the guest": {"in which": "the guest moves 2.74 Å", "its top over the lowest pair, eV": {"r²SCAN": 0.74, "PBEsol": 0.45, "RPBE": 0.64, "optB86b-vdW": 0.62}}, "directions": "That barrier is for travel within the (0 0 1) plane or any equivalent. No way in all three dimensions was established. A vacancy that goes further than 6.1 Å from the guest wasn't tried, and might open more directions at that barrier.", "agreement": "r²SCAN, PBEsol, RPBE and optB86b-vdW put the migration barrier from 0.73 to 1.01 eV, a spread of 28% of r²SCAN's value."}, "rates": {"about": "Each is log₁₀ of a rate in s⁻¹, as ν exp(−E/kT) with that functional's energy. ν is 3.9 THz, the frequency in a sine-shaped well of the limiting hop's r²SCAN height, length and mass. That leaves out the entropy and the number of equivalent hops, which can add two or more decades, and an error of 0.1 eV is 0.75 decades at 400 °C.", "one pair's passages over the highest saddle": {"100 °C": {"r²SCAN": -1.1, "PBEsol": 2.7, "RPBE": 1.1, "optB86b-vdW": 1.1}, "400 °C": {"r²SCAN": 5.0, "PBEsol": 7.1, "RPBE": 6.2, "optB86b-vdW": 6.2}, "800 °C": {"r²SCAN": 7.8, "PBEsol": 9.1, "RPBE": 8.6, "optB86b-vdW": 8.6}}}, "the lowest form, in r²SCAN": {"form": "The guest is on a site of Ta, 0.46 Å from its centre. Empty or shared site: Al (2.4 Å from the guest). An atom of Ta (2.9 Å from the guest) stands on a site of Al.", "guest's nearest atoms' distances, Å": {"C": [2.43, 2.43, 2.56], "Al": [2.82], "Ta": [2.92, 3.05, 3.06, 3.13, 3.15]}, "guest's moment, μB": 0.0, "relaxation volume, Å³": 10.5, "atoms around the guest (x y z from it, Å)": "C 0.13 -1.76 1.67; C -1.45 0.97 1.69; C 1.70 0.96 1.67; Al 1.90 -0.89 -1.87; Ta 0.17 2.21 -1.90; Ta -3.01 0.10 0.49; Ta -1.40 -2.68 0.49; Ta -1.43 2.74 0.47; Ta 1.68 -2.63 0.44; Ta 1.70 2.72 0.47; Ta 3.22 0.08 0.45; Ta -1.38 -0.81 2.90; Ta 1.65 -0.81 2.89; Ta 0.14 1.81 2.90"}, "the highest saddle, in r²SCAN": {"on a hop in which": "an atom of Al moves 2.95 Å", "that atom's nearest atoms' distances, Å": {"Al": [2.56, 2.93], "Ta": [2.65, 2.65, 3.01, 3.01, 3.03, 3.03]}, "guest's nearest atoms' distances, Å": {"Ta": [2.88, 2.88, 2.94, 2.94, 3.03, 3.03], "Al": [3.01, 3.07, 3.14, 3.16, 3.19]}, "guest's moment, μB": 0.0, "relaxation volume, Å³": 12.4, "atoms around the guest (x y z from it, Å)": "Ta 1.49 0.73 -2.35; Ta 1.49 0.73 2.35; Ta -1.66 0.74 2.31; Ta -1.66 0.74 -2.31; Al 3.01 -0.03 0.00; Ta -0.08 -1.97 -2.30; Ta -0.08 -1.97 2.30; Al -1.60 2.62 0.00; Al -3.14 -0.08 0.00; Al 1.41 -2.83 0.00; Al -1.56 -2.79 0.00"}, "path": {"about": "Energies here are r²SCAN's with the quicker settings, over form A, which is the lowest with the final ones. These hops can be repeated without end, and each round advances the guest by 2.66 Å along [2 1 0] on average.", "forms": {"A": {"energy, eV": 0.0, "form": "The guest is on a site of Ta, 0.46 Å from its centre. Empty or shared site: Al (2.4 Å from the guest). An atom of Ta (2.9 Å from the guest) stands on a site of Al."}, "B": {"energy, eV": 0.21, "form": "The guest is on a site of Al, 0.02 Å from its centre. Empty site: Al (5.3 Å from the guest)."}, "C": {"energy, eV": 0.32, "form": "The guest is on a site of Al, 0.17 Å from its centre. Empty site: Al (2.9 Å from the guest)."}, "D": {"energy, eV": 0.28, "form": "The guest is on a site of Al, 0.01 Å from its centre. Empty site: Al (5.3 Å from the guest)."}}, "hops": [{"from": "B", "to": "C", "in which": "an atom of Al moves 2.88 Å", "top, eV": 0.93}, {"from": "C", "to": "D", "in which": "an atom of Al moves 2.95 Å", "top, eV": 1.02}, {"from": "D", "to": "C", "in which": "an atom of Al moves 2.95 Å", "top, eV": 1.02}, {"from": "C", "to": "C", "in which": "the guest moves 2.74 Å", "top, eV": 0.74}, {"from": "C", "to": "B", "in which": "an atom of Al moves 2.88 Å", "top, eV": 0.93}]}, "notes_on_the_results": {"doubts": ["A host atom's hop limits the path, and atoms can take wrong sites well under its top. Cycles with two host atoms on wrong sites weren't tried, so the barrier is an upper bound.", "The host's atoms are arranged otherwise in the lowest pair than round the lone vacancy. The other methods take r²SCAN's choice for each, which may itself make their binding energies differ."]}, "run_times": ["r²SCAN relaxation of the perfect supercell, in our DFT code (128 atoms): 80 s on 16 vCPUs (AMD EPYC).", "r²SCAN single points at the full cutoff, on the fine mesh with a search for lower electronic states, and on the coarse mesh, in our DFT code, 2 runs (127 to 128 atoms): 468 to 488 s each on 32 vCPUs (AMD EPYC).", "single points in PBEsol, RPBE, optB86b-vdW, in our DFT code, 2 runs (127 to 128 atoms): 179 to 204 s each on 8 vCPUs (AMD EPYC, Intel Xeon).", "relaxations of a reference crystal or molecule in each functional, in our DFT code, 10 runs (1 to 8 atoms): 4 to 43 s each on 8 vCPUs (AMD EPYC, Intel Xeon, Intel Xeon 6975P-C).", "a search for forms and paths with the learned potential PET-OMat-S 1.0, which only proposes structures (127 atoms): 711 s on 8 vCPUs (AMD EPYC).", "a stretch of the search for the lowest path, which is many r²SCAN relaxations and elastic bands, in our DFT code (127 atoms): 80 s on one H100.", "r²SCAN single points at the full cutoff, on the fine mesh with a search for lower electronic states, and on the coarse mesh, in our DFT code, 5 runs (127 to 128 atoms): 32 to 41 s each on one H100.", "single points in PBEsol, RPBE, optB86b-vdW, in our DFT code, 2 runs (127 to 128 atoms): 10 to 28 s each on one H100.", "a search for single sites' forms with the learned potential PET-OMat-S 1.0, which only proposes structures, 2 runs (127 to 128 atoms): 46 to 206 s each on 4 vCPUs (AMD EPYC, Intel Xeon).", "r²SCAN relaxations of one site, in our DFT code, 2 runs (127 to 128 atoms): 119 to 257 s each on 8 vCPUs (AMD EPYC, AMD EPYC 9755)."]}